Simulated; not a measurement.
{"formula": "AuAlTe2", "space_group": "P4_2/m", "property": "Bader charges", "method": {"name": "r²SCAN+rVV10, with Bader's analysis of the density", "program": "our DFT code", "known_error": "In our tests on over 100 crystals, our DFT code's and VASP's mean charges of an element differed by 0.01 e in the median, and by about 0.3 e at most, in perchlorates, where our DFT code's match a calculation with all the electrons."}, "notes": ["A Bader charge is not an oxidation state: in a salt it's usually smaller, and in an alloy it also counts how the atoms share the space.", "Our own script averages the atoms' charges, and gives any maximum of the density on a bond between two like atoms of a non-metal or metalloid to those atoms.", "The values leave out spin–orbit coupling.", "The remaining notes are on the crystal's structure and ground state.", "The gap in r²SCAN+rVV10 is typically 20 to 30% too narrow, by our tests."], "values": {"mean_charges_e": {"Au": -0.26, "Al": 1.98, "Te": -0.86}, "mean_basin_volumes_Å3": {"Au": 33.0, "Al": 8.2, "Te": 45.5}}, "structure": {"cell": {"a": 6.32, "c": 6.654}, "sites": [["Au", "2c", 0, 0.5, 0], ["Al", "2e", 0, 0, 0.25], ["Te", "4j", 0.2675, 0.19, 0]], "relaxed_in": "r²SCAN+rVV10", "starting_structure": "a calculated one from the Alexandria database"}, "ground_state": {"method": "r²SCAN+rVV10", "program": "our DFT code", "energy_above_hull_meV_per_atom": 64, "magnetic_order": "none"}, "notes_on_the_results": {"notes": ["The remaining notes are on the crystal's structure and ground state.", "Another structure of this formula, one from OQMD in space group Ibam, lies 56 meV per atom below the crystal."]}, "run_times": {"this_property": ["Our DFT code, r²SCAN+rVV10 single point with Bader charges (8 atoms, 144 k-points): 21 s on 4 vCPUs (AMD EPYC)."]}}